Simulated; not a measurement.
{"formula": "C6H5O3PSn", "space_group": "Cc", "property": "infrared spectrum", "method": {"name": "r²SCAN+rVV10, from the harmonic vibrations at Γ and the Born charges, with the response to a field in r²SCAN", "program": "dft", "known_error": "In our tests of r²SCAN on 200 measured infrared and Raman lines of 41 crystals, half of the frequencies were within 1.6% and nine in ten within 7%, soft ones worst, but no intensity was compared with a measurement."}, "notes": ["By symmetry, the optical modes are 46A′ + 47A″, seen in both Raman and infrared spectra.", "Only a few kinds of bond are examined in naming a mode's motion, so it may also stretch others.", "The lines are at their harmonic, transverse frequencies. Stability away from Γ wasn't calculated. Intensities are areas, averaged over directions and for a mole of the formula as it's written. A relative one has the largest as 100. Brackets give the direction of the field that is absorbed. Only the main shares of the kinetic energy are given.", "Harmonic stretches of bonds to H lie several per cent above the real ones.", "The values leave out spin–orbit coupling.", "The remaining notes are on the crystal's structure and ground state.", "The gap in r²SCAN+rVV10 is typically 20 to 30% too narrow, by our tests."], "caution": "Some of these results are doubtful; see the notes after them.", "structure": {"cell": {"a": 4.873, "b": 23.131, "c": 6.821, "beta": 107.19}, "sites": [["Sn", "4a", 0, 0.0594, 0], ["H", "4a", -0.1525, 0.2487, 0.6152], ["H", "4a", 0.1969, 0.4138, 0.8509], ["H", "4a", 0.163, 0.3329, 0.6089], ["H", "4a", 0.1314, 0.1757, 0.6238], ["H", "4a", 0.0923, 0.2568, 0.3762], ["C", "4a", -0.1275, 0.2833, 0.7262], ["C", "4a", 0.065, 0.3763, 0.8572], ["C", "4a", 0.0456, 0.3307, 0.721], ["C", "4a", 0.2475, 0.1745, 0.5107], ["C", "4a", 0.2268, 0.2196, 0.3731], ["C", "4a", 0.4119, 0.1257, 0.5011], ["P", "4a", 0.3857, 0.0628, 0.6486], ["O", "4a", 0.1711, 0.0235, 0.497], ["O", "4a", 0.1808, 0.4669, 0.2241], ["O", "4a", 0.2795, 0.084, 0.8256]], "relaxed_in": "r²SCAN+rVV10", "starting_structure": "a measured one from the Crystallography Open Database"}, "values": {"infrared_active_lines": 93, "strongest_line_cm-1": 1045, "its_intensity_km_per_mol": 744, "total_intensity_km_per_mol": 4731, "highest_polar_longitudinal_frequency_cm-1": 3185, "lines": [{"frequency_cm-1": 42, "symmetry": "A″ (∥ b)", "relative_intensity": 0, "raman_active": true, "kinetic_energy": "Sn 46%, O 32%"}, {"frequency_cm-1": 53, "symmetry": "A′ (⊥ b)", "relative_intensity": 0, "raman_active": true, "kinetic_energy": "C 65%", "motion": "turns C₆H₅PO₃ groups"}, {"frequency_cm-1": 71, "symmetry": "A′ (⊥ b)", "relative_intensity": 0, "raman_active": true, "kinetic_energy": "C 49%, Sn 30%"}, {"frequency_cm-1": 78, "symmetry": "A″ (∥ b)", "relative_intensity": 0, "raman_active": true, "kinetic_energy": "Sn 53%, O 19%, C 17%"}, {"frequency_cm-1": 84, "symmetry": "A′ (⊥ b)", "relative_intensity": 0, "raman_active": true, "kinetic_energy": "Sn 62%, C 20%"}, {"frequency_cm-1": 93, "symmetry": "A″ (∥ b)", "relative_intensity": 0, "raman_active": true, "kinetic_energy": "C 74%", "motion": "turns C₆H₅PO₃ groups"}, {"frequency_cm-1": 93, "symmetry": "A″ (∥ b)", "relative_intensity": 0, "raman_active": true, "kinetic_energy": "C 71%", "motion": "turns C₆H₅PO₃ groups"}, {"frequency_cm-1": 110, "symmetry": "A′ (⊥ b)", "relative_intensity": 1, "raman_active": true, "kinetic_energy": "C 39%, O 39%"}, {"frequency_cm-1": 115, "symmetry": "A″ (∥ b)", "relative_intensity": 0, "raman_active": true, "kinetic_energy": "O 48%, Sn 32%"}, {"frequency_cm-1": 127, "symmetry": "A′ (⊥ b)", "relative_intensity": 0, "raman_active": true, "kinetic_energy": "C 76%, H 19%", "motion": "bends C₆H₅PO₃ groups"}, {"frequency_cm-1": 133, "symmetry": "A″ (∥ b)", "relative_intensity": 0, "raman_active": true, "kinetic_energy": "C 73%, H 19%"}, {"frequency_cm-1": 144, "symmetry": "A″ (∥ b)", "relative_intensity": 0, "raman_active": true, "kinetic_energy": "C 35%, Sn 27%, O 26%"}, {"frequency_cm-1": 148, "symmetry": "A′ (⊥ b)", "relative_intensity": 2, "raman_active": true, "kinetic_energy": "O 57%, C 26%"}, {"frequency_cm-1": 156, "symmetry": "A″ (∥ b)", "relative_intensity": 0, "raman_active": true, "kinetic_energy": "O 49%, Sn 25%, C 18%"}, {"frequency_cm-1": 174, "symmetry": "A′ (⊥ b)", "relative_intensity": 15, "raman_active": true, "kinetic_energy": "O 43%, Sn 32%, C 16%"}, {"frequency_cm-1": 204, "symmetry": "A′ (⊥ b)", "relative_intensity": 9, "raman_active": true, "kinetic_energy": "C 55%, Sn 20%"}, {"frequency_cm-1": 208, "symmetry": "A″ (∥ b)", "relative_intensity": 2, "raman_active": true, "kinetic_energy": "C 61%, Sn 15%", "motion": "bends C₆H₅PO₃ groups"}, {"frequency_cm-1": 224, "symmetry": "A′ (⊥ b)", "relative_intensity": 0, "raman_active": true, "kinetic_energy": "C 48%, O 40%", "motion": "bends C₆H₅PO₃ groups"}, {"frequency_cm-1": 238, "symmetry": "A″ (∥ b)", "relative_intensity": 0, "raman_active": true, "kinetic_energy": "C 54%, O 21%", "motion": "bends C₆H₅PO₃ groups"}, {"frequency_cm-1": 250, "symmetry": "A″ (∥ b)", "relative_intensity": 0, "raman_active": true, "kinetic_energy": "O 67%", "motion": "bends C₆H₅PO₃ groups"}, {"frequency_cm-1": 255, "symmetry": "A′ (⊥ b)", "relative_intensity": 8, "raman_active": true, "kinetic_energy": "O 54%, Sn 23%"}, {"frequency_cm-1": 318, "symmetry": "A″ (∥ b)", "relative_intensity": 0, "raman_active": true, "kinetic_energy": "O 57%, C 31%", "motion": "bends C₆H₅PO₃ groups"}, {"frequency_cm-1": 324, "symmetry": "A′ (⊥ b)", "relative_intensity": 2, "raman_active": true, "kinetic_energy": "O 51%, C 38%", "motion": "bends C₆H₅PO₃ groups"}, {"frequency_cm-1": 379, "symmetry": "A′ (⊥ b)", "relative_intensity": 10, "raman_active": true, "kinetic_energy": "O 66%, C 16%", "motion": "bends C₆H₅PO₃ groups"}, {"frequency_cm-1": 383, "symmetry": "A″ (∥ b)", "relative_intensity": 7, "raman_active": true, "kinetic_energy": "O 60%, C 19%", "motion": "bends C₆H₅PO₃ groups"}, {"frequency_cm-1": 391, "symmetry": "A′ (⊥ b)", "relative_intensity": 16, "raman_active": true, "kinetic_energy": "O 75%", "motion": "bends C₆H₅PO₃ groups"}, {"frequency_cm-1": 409, "symmetry": "A″ (∥ b)", "relative_intensity": 0, "raman_active": true, "kinetic_energy": "C 67%, H 27%", "motion": "bends C₆H₅PO₃ groups"}, {"frequency_cm-1": 411, "symmetry": "A′ (⊥ b)", "relative_intensity": 0, "raman_active": true, "kinetic_energy": "C 69%, H 28%", "motion": "bends C₆H₅PO₃ groups"}, {"frequency_cm-1": 426, "symmetry": "A″ (∥ b)", "relative_intensity": 1, "raman_active": true, "kinetic_energy": "O 62%, C 17%", "motion": "bends C₆H₅PO₃ groups"}, {"frequency_cm-1": 449, "symmetry": "A′ (⊥ b)", "relative_intensity": 3, "raman_active": true, "kinetic_energy": "O 43%, C 36%", "motion": "bends C₆H₅PO₃ groups"}, {"frequency_cm-1": 449, "symmetry": "A″ (∥ b)", "relative_intensity": 0, "raman_active": true, "kinetic_energy": "O 47%, C 32%", "motion": "bends C₆H₅PO₃ groups"}, {"frequency_cm-1": 524, "symmetry": "A′ (⊥ b)", "relative_intensity": 4, "raman_active": true, "kinetic_energy": "O 48%, P 26%, C 20%", "motion": "bends C₆H₅PO₃ groups"}, {"frequency_cm-1": 531, "symmetry": "A″ (∥ b)", "relative_intensity": 0, "raman_active": true, "kinetic_energy": "O 49%, P 25%, C 21%", "motion": "bends C₆H₅PO₃ groups"}, {"frequency_cm-1": 547, "symmetry": "A′ (⊥ b)", "relative_intensity": 17, "raman_active": true, "kinetic_energy": "O 42%, P 27%, C 23%", "motion": "bends C₆H₅PO₃ groups"}, {"frequency_cm-1": 554, "symmetry": "A″ (∥ b)", "relative_intensity": 12, "raman_active": true, "kinetic_energy": "O 41%, P 27%, C 24%", "motion": "bends C₆H₅PO₃ groups"}, {"frequency_cm-1": 570, "symmetry": "A″ (∥ b)", "relative_intensity": 21, "raman_active": true, "kinetic_energy": "O 50%, P 27%, C 18%", "motion": "bends C₆H₅PO₃ groups"}, {"frequency_cm-1": 580, "symmetry": "A′ (⊥ b)", "relative_intensity": 9, "raman_active": true, "kinetic_energy": "O 44%, P 29%, C 23%", "motion": "bends C₆H₅PO₃ groups"}, {"frequency_cm-1": 629, "symmetry": "A′ (⊥ b)", "relative_intensity": 0, "raman_active": true, "kinetic_energy": "C 91%", "motion": "bends C₆H₅PO₃ groups"}, {"frequency_cm-1": 630, "symmetry": "A″ (∥ b)", "relative_intensity": 0, "raman_active": true, "kinetic_energy": "C 91%", "motion": "bends C₆H₅PO₃ groups"}, {"frequency_cm-1": 713, "symmetry": "A″ (∥ b)", "relative_intensity": 0, "raman_active": true, "kinetic_energy": "C 61%, H 33%", "motion": "bends C₆H₅PO₃ groups"}, {"frequency_cm-1": 716, "symmetry": "A′ (⊥ b)", "relative_intensity": 10, "raman_active": true, "kinetic_energy": "C 60%, H 38%", "motion": "bends C₆H₅PO₃ groups"}, {"frequency_cm-1": 729, "symmetry": "A′ (⊥ b)", "relative_intensity": 3, "raman_active": true, "kinetic_energy": "C 61%, H 20%"}, {"frequency_cm-1": 730, "symmetry": "A″ (∥ b)", "relative_intensity": 6, "raman_active": true, "kinetic_energy": "C 63%, H 24%", "motion": "bends C₆H₅PO₃ groups"}, {"frequency_cm-1": 763, "symmetry": "A″ (∥ b)", "relative_intensity": 3, "raman_active": true, "kinetic_energy": "H 51%, C 47%", "motion": "bends C₆H₅PO₃ groups"}, {"frequency_cm-1": 766, "symmetry": "A′ (⊥ b)", "relative_intensity": 4, "raman_active": true, "kinetic_energy": "H 49%, C 48%", "motion": "bends C₆H₅PO₃ groups"}, {"frequency_cm-1": 872, "symmetry": "A′ (⊥ b)", "relative_intensity": 0, "raman_active": true, "kinetic_energy": "H 78%, C 21%", "motion": "bends C₆H₅PO₃ groups"}, {"frequency_cm-1": 878, "symmetry": "A″ (∥ b)", "relative_intensity": 0, "raman_active": true, "kinetic_energy": "H 79%, C 21%", "motion": "bends C₆H₅PO₃ groups"}, {"frequency_cm-1": 945, "symmetry": "A′ (⊥ b)", "relative_intensity": 3, "raman_active": true, "kinetic_energy": "H 72%, C 27%", "motion": "bends C₆H₅PO₃ groups"}, {"frequency_cm-1": 947, "symmetry": "A″ (∥ b)", "relative_intensity": 0, "raman_active": true, "kinetic_energy": "H 73%, C 27%", "motion": "bends C₆H₅PO₃ groups"}, {"frequency_cm-1": 973, "symmetry": "A″ (∥ b)", "relative_intensity": 46, "raman_active": true, "kinetic_energy": "O 79%", "motion": "stretches P–O symmetrically"}, {"frequency_cm-1": 986, "symmetry": "A′ (⊥ b)", "relative_intensity": 55, "raman_active": true, "kinetic_energy": "O 71%, P 15%", "motion": "stretches P–O"}, {"frequency_cm-1": 993, "symmetry": "A″ (∥ b)", "relative_intensity": 0, "raman_active": true, "kinetic_energy": "H 71%, C 29%", "motion": "bends C₆H₅PO₃ groups"}, {"frequency_cm-1": 993, "symmetry": "A′ (⊥ b)", "relative_intensity": 2, "raman_active": true, "kinetic_energy": "H 70%, C 29%", "motion": "bends C₆H₅PO₃ groups"}, {"frequency_cm-1": 1009, "symmetry": "A′ (⊥ b)", "relative_intensity": 4, "raman_active": true, "kinetic_energy": "H 58%, C 37%", "motion": "bends C₆H₅PO₃ groups"}, {"frequency_cm-1": 1013, "symmetry": "A″ (∥ b)", "relative_intensity": 0, "raman_active": true, "kinetic_energy": "H 72%, C 27%", "motion": "bends C₆H₅PO₃ groups"}, {"frequency_cm-1": 1015, "symmetry": "A″ (∥ b)", "relative_intensity": 0, "raman_active": true, "kinetic_energy": "C 75%"}, {"frequency_cm-1": 1019, "symmetry": "A′ (⊥ b)", "relative_intensity": 76, "raman_active": true, "kinetic_energy": "C 43%, O 24%, H 17%"}, {"frequency_cm-1": 1026, "symmetry": "A′ (⊥ b)", "relative_intensity": 87, "raman_active": true, "kinetic_energy": "O 38%, C 30%, P 21%", "motion": "stretches P–O antisymmetrically"}, {"frequency_cm-1": 1030, "symmetry": "A″ (∥ b)", "relative_intensity": 0, "raman_active": true, "kinetic_energy": "O 54%, P 35%", "motion": "stretches P–O antisymmetrically"}, {"frequency_cm-1": 1045, "symmetry": "A′ (⊥ b)", "relative_intensity": 100, "raman_active": true, "kinetic_energy": "O 56%, P 41%", "motion": "stretches P–O antisymmetrically"}, {"frequency_cm-1": 1055, "symmetry": "A′ (⊥ b)", "relative_intensity": 3, "raman_active": true, "kinetic_energy": "C 60%, H 36%"}, {"frequency_cm-1": 1059, "symmetry": "A″ (∥ b)", "relative_intensity": 0, "raman_active": true, "kinetic_energy": "C 63%, H 34%"}, {"frequency_cm-1": 1091, "symmetry": "A″ (∥ b)", "relative_intensity": 29, "raman_active": true, "kinetic_energy": "O 30%, H 30%, C 21%"}, {"frequency_cm-1": 1096, "symmetry": "A′ (⊥ b)", "relative_intensity": 0, "raman_active": true, "kinetic_energy": "H 57%, C 41%", "motion": "bends C₆H₅PO₃ groups"}, {"frequency_cm-1": 1113, "symmetry": "A″ (∥ b)", "relative_intensity": 21, "raman_active": true, "kinetic_energy": "O 28%, H 28%, C 23%"}, {"frequency_cm-1": 1150, "symmetry": "A″ (∥ b)", "relative_intensity": 9, "raman_active": true, "kinetic_energy": "C 70%, H 24%"}, {"frequency_cm-1": 1152, "symmetry": "A′ (⊥ b)", "relative_intensity": 12, "raman_active": true, "kinetic_energy": "C 70%, H 23%"}, {"frequency_cm-1": 1169, "symmetry": "A″ (∥ b)", "relative_intensity": 0, "raman_active": true, "kinetic_energy": "H 92%", "motion": "bends C₆H₅PO₃ groups"}, {"frequency_cm-1": 1190, "symmetry": "A′ (⊥ b)", "relative_intensity": 0, "raman_active": true, "kinetic_energy": "H 90%", "motion": "bends C₆H₅PO₃ groups"}, {"frequency_cm-1": 1203, "symmetry": "A′ (⊥ b)", "relative_intensity": 0, "raman_active": true, "kinetic_energy": "H 88%", "motion": "bends C₆H₅PO₃ groups"}, {"frequency_cm-1": 1207, "symmetry": "A″ (∥ b)", "relative_intensity": 0, "raman_active": true, "kinetic_energy": "H 85%", "motion": "bends C₆H₅PO₃ groups"}, {"frequency_cm-1": 1332, "symmetry": "A′ (⊥ b)", "relative_intensity": 0, "raman_active": true, "kinetic_energy": "H 55%, C 45%", "motion": "bends C₆H₅PO₃ groups"}, {"frequency_cm-1": 1333, "symmetry": "A″ (∥ b)", "relative_intensity": 0, "raman_active": true, "kinetic_energy": "H 52%, C 48%", "motion": "bends C₆H₅PO₃ groups"}, {"frequency_cm-1": 1363, "symmetry": "A″ (∥ b)", "relative_intensity": 0, "raman_active": true, "kinetic_energy": "C 75%, H 25%", "motion": "stretches C–C antisymmetrically"}, {"frequency_cm-1": 1363, "symmetry": "A′ (⊥ b)", "relative_intensity": 0, "raman_active": true, "kinetic_energy": "C 76%, H 24%", "motion": "stretches C–C antisymmetrically"}, {"frequency_cm-1": 1459, "symmetry": "A′ (⊥ b)", "relative_intensity": 6, "raman_active": true, "kinetic_energy": "C 57%, H 43%", "motion": "stretches C–C"}, {"frequency_cm-1": 1465, "symmetry": "A″ (∥ b)", "relative_intensity": 1, "raman_active": true, "kinetic_energy": "C 56%, H 44%"}, {"frequency_cm-1": 1510, "symmetry": "A′ (⊥ b)", "relative_intensity": 0, "raman_active": true, "kinetic_energy": "C 56%, H 44%", "motion": "stretches C–C"}, {"frequency_cm-1": 1510, "symmetry": "A″ (∥ b)", "relative_intensity": 1, "raman_active": true, "kinetic_energy": "C 56%, H 44%", "motion": "stretches C–C"}, {"frequency_cm-1": 1604, "symmetry": "A′ (⊥ b)", "relative_intensity": 0, "raman_active": true, "kinetic_energy": "C 89%", "motion": "stretches C–C"}, {"frequency_cm-1": 1605, "symmetry": "A″ (∥ b)", "relative_intensity": 0, "raman_active": true, "kinetic_energy": "C 88%", "motion": "stretches C–C"}, {"frequency_cm-1": 1622, "symmetry": "A′ (⊥ b)", "relative_intensity": 0, "raman_active": true, "kinetic_energy": "C 89%", "motion": "stretches C–C"}, {"frequency_cm-1": 1625, "symmetry": "A″ (∥ b)", "relative_intensity": 0, "raman_active": true, "kinetic_energy": "C 88%", "motion": "stretches C–C"}, {"frequency_cm-1": 3142, "symmetry": "A′ (⊥ b)", "relative_intensity": 0, "raman_active": true, "kinetic_energy": "H 92%", "motion": "stretches C–H"}, {"frequency_cm-1": 3142, "symmetry": "A″ (∥ b)", "relative_intensity": 0, "raman_active": true, "kinetic_energy": "H 92%", "motion": "stretches C–H"}, {"frequency_cm-1": 3161, "symmetry": "A″ (∥ b)", "relative_intensity": 0, "raman_active": true, "kinetic_energy": "H 92%", "motion": "stretches C–H"}, {"frequency_cm-1": 3164, "symmetry": "A′ (⊥ b)", "relative_intensity": 0, "raman_active": true, "kinetic_energy": "H 92%", "motion": "stretches C–H"}, {"frequency_cm-1": 3171, "symmetry": "A′ (⊥ b)", "relative_intensity": 0, "raman_active": true, "kinetic_energy": "H 92%", "motion": "stretches C–H"}, {"frequency_cm-1": 3172, "symmetry": "A″ (∥ b)", "relative_intensity": 0, "raman_active": true, "kinetic_energy": "H 92%", "motion": "stretches C–H"}, {"frequency_cm-1": 3177, "symmetry": "A′ (⊥ b)", "relative_intensity": 3, "raman_active": true, "kinetic_energy": "H 92%", "motion": "stretches C–H"}, {"frequency_cm-1": 3180, "symmetry": "A″ (∥ b)", "relative_intensity": 0, "raman_active": true, "kinetic_energy": "H 92%", "motion": "stretches C–H"}, {"frequency_cm-1": 3184, "symmetry": "A″ (∥ b)", "relative_intensity": 2, "raman_active": true, "kinetic_energy": "H 91%", "motion": "stretches C–H"}, {"frequency_cm-1": 3185, "symmetry": "A′ (⊥ b)", "relative_intensity": 0, "raman_active": true, "kinetic_energy": "H 91%", "motion": "stretches C–H"}]}, "ground_state": {"method": "r²SCAN+rVV10", "program": "dft", "energy_above_hull_meV_per_atom": 118, "magnetic_order": "none"}, "notes_on_the_results": {"notes": ["The second strongest line, at 1026 cm⁻¹, is 87% as strong as the strongest, so a small error could make them change places.", "The Born charges, as means over directions and each element's atoms, are 2.75 for Sn, 0.09 for H, −0.16 for C, 3.64 for P and −1.95 for O. A line's dipole needn't follow from the mean Born charges, since their principal values run from −0.71 to 0.18 for C and from −3.65 to −0.97 for O.", "The remaining notes are on the crystal's structure and ground state.", "The crystal's relaxation moved far from the starting structure.", "Its volume ends 7% smaller and its cell's b ends 6% shorter than in the measured structure from which it began. The calculation leaves out thermal and zero-point expansion."]}, "run_times": {"this_property": ["r²SCAN+rVV10 finite-difference Γ-point phonons with their ground state (32 atoms, 30 k-points): 8.9 min on 16 vCPUs (Intel Xeon).", "r²SCAN DFPT permittivity and Born charges with their ground state (32 atoms, 30 k-points, further k-points of its own for the field's response): 26 s on 16 vCPUs (Intel Xeon).", "Together these used 2.5 vCPU-hours."]}}